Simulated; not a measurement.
{"formula": "Ga4As3N", "space_group": "P-43m", "property": "optical response and colour of a metal", "method": {"name": "r²SCAN", "program": "dft", "known_error": "In our tests on 21 metals, its reflectance near 633 nm missed the measured one by 4 percentage points in the median, but by 19 to 28 in copper, TiN and AuAl₂, and in an earlier test by 38 in VN."}, "notes": ["The spectrum is that of independent particles, without local fields or spin–orbit coupling. The free electrons' damping isn't calculated, but taken as 0.1 eV. The transitions between bands are smeared by 0.1 eV, and their lifetimes, which would smooth peaks and dips, are left out.", "A reflectance is a flat surface's at normal incidence, and the colour is that of its mirror reflection in daylight. They and ε are means over polarisations. The film is free-standing and has that mean ε, and the sunlight is AM1.5G. The sphere is far smaller than the wavelength, and a value for a range is a mean over photon energy."], "caution": "Some of these results are doubtful; see the notes after them.", "structure": {"cell": {"a": 5.374}, "sites": [["Ga", "4e", 0.2226, 0.2226, 0.2226], ["As", "3c", 0, 0.5, 0.5], ["N", "1a", 0, 0, 0]], "relaxed_in": "r²SCAN", "starting_structure": "an ordered model of a disordered alloy, made by putting other elements into a structure from the Materials Project or the Crystallography Open Database and relaxing it with the learned potential PET-OMat"}, "values": {"unscreened_plasma_energy_of_free_electrons_eV": null, "lowest_plasmon_eV": null, "interband_onset_eV": null, "reflectance_percent": {"450 nm": 34, "550 nm": 29, "633 nm": 28, "650 nm": 28}, "permittivity_at_633_nm": {"ε1": 9.7, "ε2": 3.0}, "interband_ε2": {"0.5 eV": 4.2, "0.75 eV": 3.1, "1 eV": 2.6, "1.25 eV": 2.6, "1.5 eV": 2.9, "2 eV": 2.8, "3 eV": 5.2, "5 eV": 18}, "colour_CIELAB": {"L*": 61, "a*": 1, "b*": -7, "C*": 7}, "sunlight_absorbed_by_an_opaque_piece_percent": 70, "daylight_through_a_10_nm_film_percent": 64, "absorption_of_a_small_sphere_in_water_um2_per_um3": {"400 to 700 nm": 3.3, "700 to 1350 nm": 2.1}, "mean_interband_ε2_from_800_to_2500_nm": 2.9}, "ground_state": {"method": "r²SCAN", "program": "dft", "energy_above_hull_meV_per_atom": 221, "magnetic_order": "none"}, "notes_on_the_results": {"notes": ["In this method it is a semimetal, whose few free carriers depend on how the Fermi level is smeared. Their plasma energy comes out about 0.9 eV, which is too rough to count as a value, and the plasmon gets none either.", "Up to 8 eV, the mean ε₂ of the transitions between bands has local peaks of 4.0 at 1.7 eV and 19 at 4.9 eV. It is already over 1 at 0.3 eV, the lowest energy that is looked at, so no onset is given.", "Between 0.5 and 5 eV, a small sphere of it in water absorbs with its most prominent peak at 1.80 eV, where its cross-section for each volume is 3.8 μm² per μm³ and ε is 9.8 + 3.8i. By 5 eV that cross-section has risen further, to 25. The sphere's plasmon needs ε₁ near −3.5 and a small ε₂.", "The remaining notes are on the crystal's structure and ground state.", "The ground state's bands, in r²SCAN, touch or overlap only slightly, and that functional can close a real gap."]}, "run_times": {"this_property": ["r²SCAN single point with independent-particle optics (8 atoms, 500 k-points, 46 empty bands): 2.9 min on 4 vCPUs (AMD EPYC 9R45)."]}}